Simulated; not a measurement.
{"material": "amorphous Hf₆₄Lu₃₀Ti₆ oxide", "nominal_atomic_percent": {"Hf": 22.46, "Lu": 10.53, "O": 64.91, "Ti": 2.11}, "how_its_cells_were_made": "The learned potential PET-MAD-S 1.6 cooled 6 melts of about 98 atoms (starting temperature 4000 to 4500 K) at 97 to 270 K/ps, with its pressure corrected to DFT's, to 45% of their starting temperature, and then to 300 K in a few ps. VASP, in r²SCAN+rVV10 without spin, then relaxed each glass's atoms and volume at 0 K. Springs kept the hot anions from pairing. So fast a quench leaves more disorder than a real glass has, and the composition may really crystallise or unmix.", "cell": "Number 4 of 5. One cell's values scatter about the glass's.", "atoms_in_the_cell": {"Hf": 23, "Lu": 10, "O": 65, "Ti": 2}, "structure": {"method": "A learned potential's quench, last relaxed in r²SCAN+rVV10 by our DFT code.", "cubic_cell_side_angstrom": 10.837, "positions_angstrom": {"Hf": [[0.31, 8.36, 8.86], [2.94, 6.15, 9.33], [7.42, 4.45, 1.64], [9.07, 0.09, 0.24], [5.56, 10.76, 10.46], [6.62, 1.14, 2.94], [9.09, 8.61, 3.4], [0.92, 10.26, 2.7], [3.65, 3.05, 8.1], [2.95, 2.25, 2.59], [6.51, 9.84, 6.06], [6.99, 2.17, 8.45], [3.8, 0.51, 5.15], [7.82, 8.69, 9.09], [9.06, 7.04, 6.68], [0.82, 2.21, 5.57], [10.36, 5.76, 0.97], [1.34, 9.3, 5.97], [1.94, 0.89, 10.56], [4.27, 9.4, 2.67], [1.57, 5.62, 6.49], [6.53, 7.54, 0.8], [2.85, 5.81, 2.56]], "Lu": [[9.49, 5.18, 4.08], [10.31, 2.32, 2.64], [10.69, 2.79, 8.72], [8.33, 5.23, 9.37], [3.77, 9.21, 8.31], [8.86, 1.15, 5.47], [5.6, 5.92, 7.33], [4.9, 3.4, 0.31], [6.41, 6.61, 3.94], [5.53, 3.4, 5.18]], "O": [[8.35, 6.1, 0.65], [4.58, 1.96, 3.81], [1.15, 1.38, 1.71], [8.47, 1.19, 1.99], [4.83, 8.64, 0.82], [1.35, 9.96, 0.56], [3.6, 10.61, 9.94], [3.38, 1.93, 0.65], [7.7, 5.71, 7.27], [7.45, 9.42, 0.18], [1.86, 0.43, 5.65], [7.21, 8.22, 2.6], [10.33, 4.59, 10.13], [7.27, 0.74, 7.03], [5.75, 3.58, 7.43], [2.95, 0.15, 3.06], [7.11, 2.06, 4.64], [3.19, 9.18, 4.78], [2.05, 2.12, 8.95], [0.27, 7.48, 0.11], [3.68, 4.34, 9.78], [6.89, 4.01, 10.47], [4.43, 7.16, 8.62], [10.68, 0.74, 4.03], [10.5, 5.8, 5.89], [1.05, 5.23, 2.2], [7.41, 4.76, 3.73], [2.91, 6.47, 0.6], [10.61, 8.39, 6.87], [9.41, 4.17, 2.06], [5.1, 1.93, 9.39], [3.73, 4.11, 2.2], [9.89, 9.8, 1.88], [9.65, 9.64, 9.54], [5.49, 10.33, 4.18], [9.34, 7.2, 8.76], [4.65, 10.49, 6.71], [9.91, 3.08, 4.69], [2.53, 7.65, 6.57], [10.37, 1.48, 6.94], [2.32, 8.19, 9.64], [1.15, 6.33, 8.36], [6.85, 7.05, 9.66], [9.83, 6.88, 2.71], [4.39, 7.39, 3.33], [8.08, 10.1, 4.66], [8.61, 3.24, 8.39], [8.36, 7.17, 4.8], [5.94, 5.86, 1.77], [1.56, 9.79, 7.93], [5.49, 7.9, 5.9], [6.26, 2.82, 1.94], [1.19, 3.67, 6.92], [5.93, 9.61, 8.85], [7.44, 0.94, 10.07], [5.4, 0.11, 1.66], [2.28, 8.51, 2.38], [0.22, 9.03, 4.23], [7.82, 8.69, 7.07], [5.08, 5.51, 5.27], [2.49, 6.02, 4.63], [1.62, 2.95, 3.85], [3.78, 2.3, 6.21], [3.37, 5.03, 7.44], [10.56, 1.3, 10.34]], "Ti": [[3.79, 7.43, 5.16], [1.9, 8.14, 0.59]]}}, "density": {"method": "The volume that VASP's r²SCAN+rVV10 gave after the learned potential's quench.", "known_error": "It was 4% from the measured density (root mean square) in 45 oxide glasses and dense films.", "g_per_cm3": 9.12}, "thermal_conductivity": {"method": "Calculated by the harmonic theory of Allen and Feldman, in r²SCAN+rVV10 without spin, by our plane-wave PAW DFT code. That relaxed the cell's atoms again at its volume, to 0.003 eV/Å, and found its force constants by perturbation theory, at 500 eV and Γ. They were interpolated to 4×4×4 wavevectors, with the long-ranged forces of the Born charges. A mode's diffusivity sums its couplings to the others by the heat flux, and we gave that sum's delta function a Gaussian's standard deviation of 1.1 meV, which is four spacings of the lower half of the modes. The modes have Bose–Einstein statistics, and the structure is frozen at every temperature. Anharmonicity, the long free paths of sound waves, any electrons' heat and a film's interfaces are left out.", "known_error": "It usually reads low, and it failed its check on films. For about 55 bulk oxide glasses at room temperature, it gave a median 0.8 of the measured value, and 0.65 to 1.1 for eight in ten. About a quarter of those were measured as diffusivities, which we multiplied by our own heat capacities. For 19 oxide and nitride films the median was 0.8 too, but that range was 0.5 to 1.6, and it predicted the changes between one laboratory's films no better than assuming none. In–Zn and In–Ga–Zn oxides read 0.45 to 0.75, and no oxide of Hf or Zr could be checked. Other temperatures are nearly unchecked, and the cold values can be much lower still, as Si₃N₄'s was at 100 K.", "at_300_k_w_per_m_k": 0.808, "along_x_y_and_z_at_300_k_w_per_m_k": [0.785, 0.787, 0.853], "by_temperature_w_per_m_k": {"100 K": 0.408, "150 K": 0.556, "200 K": 0.669, "250 K": 0.75, "300 K": 0.808, "400 K": 0.88, "500 K": 0.92, "600 K": 0.944}}, "dielectric_response": {"method": "Perturbation theory in r²SCAN+rVV10 by our DFT code, on a shifted 2×2×2 mesh, with the ions' part from the harmonic modes at Γ. One soft mode can dominate that part in a cell.", "known_error": "These weren't themselves checked against measurements. In 356 oxide cells both constants were a median 2% above those of a method in VASP, whose static constant erred by about 25% against measured oxides. That one was 1.6 to 1.8 times too high for five of nine films with much La or Zr, and only 0.4 to 0.6 of the four highest measured constants, those of Nb₂O₅, SrTa₂O₆, LaLuO₃ and a bismuth borate.", "electronic_dielectric_constant": 4.28, "static_dielectric_constant": 19.8, "mean_born_charges_e": {"Hf": 4.97, "Lu": 3.74, "O": -2.48, "Ti": 4.59}}, "notes_on_the_results": {"remarks": ["2 of the 6 melts showed Bragg peaks at first, and ended amorphous only when cooled again, faster.", "One melt gave no relaxation. The relaxation stalled."]}, "run_times": ["r²SCAN+rVV10 relaxation, perturbation theory with a field and Allen–Feldman sums in our DFT code (100 atoms): 1,072 s on 16 vCPUs (AMD EPYC)."]}